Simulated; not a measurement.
{"formula": "LaYMo2Si2C", "space_group": "Cm", "property": "optical response and colour of a metal", "method": {"name": "r²SCAN", "program": "dft", "known_error": "In our tests on 21 metals, its reflectance near 633 nm missed the measured one by 4 percentage points in the median, but by 19 to 28 in copper, TiN and AuAl₂, and in an earlier test by 38 in VN."}, "notes": ["The spectrum is that of independent particles, without local fields or spin–orbit coupling. The free electrons' damping isn't calculated, but taken as 0.1 eV. The transitions between bands are smeared by 0.1 eV, and their lifetimes, which would smooth peaks and dips, are left out.", "A reflectance is a flat surface's at normal incidence, and the colour is that of its mirror reflection in daylight. They and ε are means over polarisations. The film is free-standing and has that mean ε, and the sunlight is AM1.5G. The sphere is far smaller than the wavelength, and a value for a range is a mean over photon energy.", "r²SCAN misplaces the f levels of La, so the transitions from or to them are unreliable.", "The lowest plasmon is taken as the first energy at which ε₁ rises through zero with an ε₂ under 2, or under 5 if that zero is sharp. The strongest peak of energy loss can lie far higher. Over 8 eV ε₁ often grazes zero, so the plasmon can be many eV wide, and another zero could have counted. Its energy hasn't been tested against measurement."], "structure": {"cell": {"a": 11.238, "b": 3.909, "c": 7.326, "beta": 126.16}, "sites": [["La", "2a", 0, 0, 0], ["Y", "2a", 0.1509, 0, 0.5964], ["Mo", "2a", 0.3738, 0, 0.2241], ["Mo", "2a", 0.7841, 0, 0.3843], ["Si", "2a", 0.4434, 0, 0.6251], ["Si", "2a", 0.7112, 0, 0.974], ["C", "2a", 0.5818, 0, 0.3152]], "relaxed_in": "r²SCAN", "starting_structure": "a calculated one from the Open Quantum Materials Database"}, "values": {"unscreened_plasma_energy_of_free_electrons_eV": 1.9, "least_unscreened_plasma_energy_over_polarisations_eV": 1.55, "polarisation_of_plasmon_and_onset": "in the direction in which the crystal conducts best", "lowest_plasmon_eV": 15.93, "interband_onset_eV": null, "reflectance_percent": {"450 nm": 46, "550 nm": 51, "633 nm": 49, "650 nm": 49}, "permittivity_at_633_nm": {"ε1": 6.4, "ε2": 20}, "interband_ε2": {"0.5 eV": 42, "0.75 eV": 33, "1 eV": 30, "1.25 eV": 25, "1.5 eV": 23, "2 eV": 20, "3 eV": 13, "5 eV": 10}, "colour_CIELAB": {"L*": 76, "a*": -2, "b*": 3, "C*": 4}, "sunlight_absorbed_by_an_opaque_piece_percent": 48, "daylight_through_a_10_nm_film_percent": 23, "width_of_hyperbolic_range_eV": 0.0, "absorption_of_a_small_sphere_in_water_um2_per_um3": {"400 to 700 nm": 14, "700 to 1350 nm": 4.8}, "mean_interband_ε2_from_800_to_2500_nm": 29}, "ground_state": {"method": "r²SCAN", "program": "dft", "energy_above_hull_meV_per_atom": 16, "magnetic_order": "none"}, "notes_on_the_results": {"notes": ["The free electrons' plasma energy is 1.90 eV (2.2 at 6° from a, 1.9 along b and 1.6 nearly perpendicular to the ab plane). The plasmon is given for light polarised in the direction in which the crystal conducts best. That polarisation's ε₁ first rises through zero at 0.25 eV, but with an ε₂ of 86 that is too damped to count as a plasmon. The lowest zero that is sharp, or has little loss, is the plasmon at 15.93 eV.", "For light polarised in the direction in which the crystal conducts best, the ε₂ of the transitions between bands is already over 1 at 0.3 eV, the lowest energy that is looked at, so no onset is given. A clear window, in which it stays under 1 just above the plasmon, is looked for only where the plasmon lies under 5 eV.", "At 633 nm, depending on the polarisation, the reflectance runs from 46 to 52%, a contrast of 6 points.", "The absorption of a small sphere of it in water has no strong, clear peak between 0.5 and 5 eV, but rises to 47 μm² per μm³ by 5 eV. The sphere's plasmon needs ε₁ near −3.5 and a small ε₂.", "From 4.58 eV to 5.45 eV, ε₁ is negative for one polarisation and positive for another, and that is the widest of several such stretches. But to count as hyperbolic it has to be larger in size than ε₂ in both, and no such range is 0.05 eV wide. Within that stretch it comes nearest at 5.02 eV, where ε is −1.0 + 9.3i along b and 1.2 + 11i nearly perpendicular to the ab plane."]}, "run_times": {"this_property": ["r²SCAN single point with independent-particle optics (7 atoms, 450 k-points, 98 bands, k·p interpolation between the k-points): 2.0 min on 4 vCPUs (AMD EPYC)."]}}